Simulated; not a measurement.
{"formula": "BiAu3O6", "space_group": "C2/m", "property": "band gap", "method": {"name": "HSE06, without phonons or spin–orbit coupling, but for the values that name the coupling", "program": "dft", "known_error": "In our one test on a compound with trivalent Cu, Ag or Au, the mixed-valent AgO, HSE06's gap was a few tenths of an eV narrower than the measured one, though it often overstates other metals' gaps between d levels."}, "notes": ["The change that spin–orbit coupling makes to the gap is from HSE06 made self-consistent with it.", "Coordinates of k are in the reciprocal axes of the conventional cell."], "values": {"band_gap_eV": 1.37, "gap_type": "indirect", "valence_top_at": "zone-boundary point k = (1, 0, −0.5)", "conduction_bottom_at": "zone-boundary point k = (0, 0, 0.5)", "least_direct_gap_eV": 1.83, "least_direct_gap_at": "zone-boundary point k = (0, 0, 0.5)", "band_gap_with_spin_orbit_eV": 1.37, "least_direct_gap_with_spin_orbit_eV": 1.87}, "structure": {"cell": {"a": 10.255, "b": 6.961, "c": 4.102, "beta": 94.91}, "sites": [["Bi", "2a", 0, 0, 0], ["Au", "2b", 0, 0.5, 0], ["Au", "4f", 0.25, 0.25, 0.5], ["O", "4i", 0.1521, 0, 0.555], ["O", "8j", 0.1233, 0.286, 0.1115]], "relaxed_in": "r²SCAN", "starting_structure": "a guess, made by putting other elements into another crystal's structure, and relaxing or resizing it with learned potentials"}, "ground_state": {"method": "r²SCAN", "program": "dft", "energy_above_hull_meV_per_atom": 0, "band_gap_eV": 0.4, "band_gap_with_spin_orbit_eV": 0.41, "magnetic_order": "none"}, "notes_on_the_results": {"notes": ["The coupling changes the ground state's gap, and its direct gaps on average, by so little that the bands are taken not to be inverted by it.", "In hindsight, the test on AgO probably shows no error of HSE06's.", "The remaining notes are on the crystal's structure and ground state.", "The crystal's relaxation began in space group P-1 with 10 atoms in the primitive cell, and ended within 0.03 Å of the higher symmetry of space group C2/m."]}, "run_times": {"this_property": ["HSE06 single point with band energies, 3 runs (10 atoms): from 16 s (45 k-points, bands at 7 k-points) to 30 s (112 k-points, bands at 4 k-points) on 16 vCPUs (AMD EPYC), summing to 65 s.", "HSE06+SOC single point (10 atoms, 64 k-points): 89 s on 16 vCPUs (AMD EPYC).", "Together these used 41 vCPU-minutes."]}}